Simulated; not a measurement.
{"material": "amorphous Ge₂₆Si₅Se₆₉", "nominal_atomic_percent": {"Ge": 26.0, "Se": 69.0, "Si": 5.0}, "how_its_cells_were_made": "A learned potential (a NEP) cooled 6 melts of about 100 atoms (starting temperature 1200 K) at 0.7 K/ps, under 0.3 GPa, and another, PET-MAD, annealed them. VASP, in r²SCAN+rVV10 without spin, then relaxed each glass's atoms and volume at 0 K. The melts were cooled under a load, which was chosen to bring six trial glasses near their measured densities. So fast a quench leaves more disorder than a real glass has, and the composition may really crystallise or unmix.", "cell": "Number 1 of 6. One cell's values scatter about the glass's.", "atoms_in_the_cell": {"Ge": 26, "Se": 69, "Si": 5}, "structure": {"method": "A learned potential's quench, last relaxed in r²SCAN+rVV10 by our DFT code.", "cubic_cell_side_angstrom": 14.628, "positions_angstrom": {"Ge": [[11.62, 3.49, 11.23], [12.4, 10.09, 8.77], [13.81, 4.3, 9.16], [8.69, 0.12, 6.97], [10.19, 11.07, 6.05], [1.92, 7.53, 1.11], [5.21, 7.46, 7.36], [2.38, 3.94, 11.43], [4.55, 0.51, 4.63], [8.6, 7.62, 11.7], [2.39, 12.99, 14.09], [14.6, 10.61, 0.9], [7.34, 0.28, 10.35], [5.43, 8.81, 10.18], [3.27, 4.56, 14.28], [10.23, 0.61, 12.56], [9.81, 14.15, 1.55], [3.97, 3.38, 5.43], [6.86, 0.04, 1.27], [1.04, 9.21, 4.17], [3.96, 1.33, 0.72], [0.56, 11.69, 6.94], [13.61, 6.43, 3.36], [12.37, 13.54, 7.54], [6.49, 12.19, 5.75], [11.81, 6.93, 10.18]], "Se": [[9.38, 9.54, 4.18], [13.22, 1.91, 12.11], [7.3, 5.19, 2.6], [5.74, 10.52, 4.25], [11.26, 12.16, 9.12], [3.54, 9.21, 11.58], [10.99, 0.6, 6.6], [8.03, 13.73, 4.88], [5.93, 1.18, 14.06], [3.57, 3.42, 1.72], [2.19, 10.82, 5.46], [9.55, 2.87, 12.32], [7.73, 10.67, 7.19], [2.47, 1.59, 4.84], [2.06, 0.73, 14.14], [1.94, 2.06, 10.11], [7.0, 7.2, 5.82], [9.12, 4.86, 4.09], [13.11, 6.52, 8.29], [9.48, 6.67, 9.71], [11.37, 0.26, 14.62], [4.62, 13.54, 6.4], [14.61, 7.38, 5.29], [0.59, 5.69, 1.77], [4.59, 9.62, 8.09], [3.12, 6.7, 6.48], [0.49, 3.7, 6.98], [12.59, 4.3, 3.72], [1.47, 12.33, 1.53], [5.78, 6.56, 9.52], [8.03, 12.65, 0.97], [8.25, 13.96, 12.36], [7.49, 2.12, 7.37], [4.3, 3.33, 7.75], [5.97, 2.39, 4.5], [11.26, 12.89, 2.94], [11.48, 3.29, 8.94], [8.2, 13.33, 8.79], [11.11, 11.12, 1.38], [1.46, 13.8, 7.57], [4.77, 12.34, 9.99], [7.37, 9.64, 11.27], [10.29, 4.65, 0.53], [4.53, 3.76, 12.45], [4.59, 12.16, 13.8], [4.65, 14.14, 2.34], [7.51, 5.84, 12.88], [12.4, 5.57, 12.06], [3.9, 6.78, 0.04], [11.65, 7.48, 2.56], [12.16, 9.15, 10.95], [13.76, 10.0, 3.02], [2.94, 8.7, 2.87], [4.94, 0.03, 10.46], [7.85, 7.3, 1.72], [8.2, 2.38, 9.64], [0.82, 8.9, 14.15], [12.71, 11.46, 14.34], [3.65, 5.56, 4.53], [12.09, 0.08, 11.15], [1.08, 4.38, 13.37], [2.17, 5.6, 9.79], [1.49, 12.2, 12.06], [10.04, 8.23, 13.52], [11.24, 9.06, 7.0], [14.18, 14.6, 8.71], [13.25, 12.3, 5.72], [0.15, 10.21, 8.72], [8.5, 1.4, 2.28]], "Si": [[2.14, 3.7, 8.47], [7.46, 9.36, 5.28], [3.67, 11.47, 11.82], [10.84, 5.33, 2.65], [8.98, 6.45, 14.53]]}}, "density": {"method": "The volume that VASP's r²SCAN+rVV10 gave after the learned potential's quench.", "known_error": "It was about 4% under the measured density in 32 chalcogenide glasses and films.", "g_per_cm3": 3.97}, "thermal_conductivity": {"method": "Calculated by the harmonic theory of Allen and Feldman, in r²SCAN+rVV10 without spin, by our plane-wave PAW DFT code. That relaxed the cell's atoms again at its volume, to 0.003 eV/Å, and found its force constants by perturbation theory, at 300 eV and Γ. They were interpolated to 4×4×4 wavevectors, with the long-ranged forces of the Born charges. A mode's diffusivity sums its couplings to the others by the heat flux, and we gave that sum's delta function a Gaussian's standard deviation of 0.42 meV, which is four spacings of the lower half of the modes. The modes have Bose–Einstein statistics, and the structure is frozen at every temperature. Anharmonicity, the long free paths of sound waves, any electrons' heat and a film's interfaces are left out.", "known_error": "It usually reads low, and it failed its check on changes. For about 35 chalcogenide glasses and films at room temperature, it gave a median of about 0.75 of the measured value, and 0.6 to 1.15 for eight in ten. Most bulk selenides read about 0.7, as did Ge₂Sb₂Te₅, the best-measured film, while one laboratory's films and two Te-rich glasses mostly read high. It followed the changes among bulk Ge–Ga–Se glasses, but among like tellurides it did worse than assuming none. Other temperatures are unchecked, and many such glasses soften or crystallise below 600 K.", "at_300_k_w_per_m_k": 0.134, "along_x_y_and_z_at_300_k_w_per_m_k": [0.134, 0.134, 0.135], "by_temperature_w_per_m_k": {"100 K": 0.118, "150 K": 0.127, "200 K": 0.131, "250 K": 0.133, "300 K": 0.134, "400 K": 0.136, "500 K": 0.136, "600 K": 0.137}}, "dielectric_response": {"method": "Perturbation theory in r²SCAN+rVV10 by our DFT code, on one shifted k-point, with the ions' part from the harmonic modes at Γ. One soft mode can dominate that part in a cell.", "known_error": "These weren't checked against measurements, and defect levels in a quenched cell's gap can inflate them. In 99 chalcogenide cells the electronic constant was a median 6% above that of a method in VASP, and the static one 9%.", "electronic_dielectric_constant": 5.93, "static_dielectric_constant": 7.85, "mean_born_charges_e": {"Ge": 2.32, "Se": -1.04, "Si": 2.26}}, "run_times": ["r²SCAN+rVV10 relaxation, perturbation theory with a field and Allen–Feldman sums in our DFT code (100 atoms): 1,066 s on 16 vCPUs (AMD EPYC)."]}